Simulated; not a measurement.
{"formula": "SrCrAtO6", "space_group": "P312", "property": "refractive index and optical absorption", "method": {"name": "r²SCAN by independent particles, moved to HSE06's gap, without excitons, local fields, phonons or spin–orbit coupling", "program": "dft", "known_error": "We have no test on magnets, and in our tests on 54 other crystals with direct gaps over 1.2 eV, it missed the refractive index measured below the gap by 3% on average."}, "notes": ["HSE06 can hold up moments and open a false gap in a compound that is really a metal, as many with one d electron or a mixed valence are.", "The onsets share the error of HSE06's gap. In our tests on 44 magnetic insulators of 3d metals, HSE06 missed the measured gap, mostly an edge of absorption, by 0.7 eV on average, and was usually too wide.", "The remaining notes are on the crystal's structure and ground state.", "Nearly all the compounds of At from which the hull is built are copies of like elements' compounds, so a missing competing phase is likelier than usual.", "Spin–orbit coupling, left out unless a result names it, is strong in At. In our r²SCAN tests it raised four astatides' formation energies by 0.2 eV per At atom, lowered KAtF₄'s by as much, and narrowed the astatides' gaps by up to 0.9 eV.", "r²SCAN can choose the wrong magnetic order, or give one to a crystal that really has none."], "caution": "Some of these results are doubtful; see the notes after them.", "structure": {"cell": {"a": 5.276, "c": 5.386}, "sites": [["Sr", "1a", 0, 0, 0], ["Cr", "1d", "1/3", "2/3", 0.5], ["At", "1f", "2/3", "1/3", 0.5], ["O", "6l", 0.3631, -0.0204, 0.7038]], "relaxed_in": "r²SCAN", "starting_structure": "a guess, made by putting other elements into another crystal's structure, with its cell estimated from like compounds, by learned potentials and a fit to DFT's volumes"}, "values": {"refractive_index_at_long_wavelengths": 2.72, "electronic_permittivity": 7.65, "refractive_index_at_589_nm": 1.29, "refractive_index_at_589_nm_by_polarisation": {"across c": 1.03, "along c": 2.02}, "birefringence_at_long_wavelengths": 1.144, "birefringence_at_589_nm": 1.623, "abbe_number": null, "onset_of_direct_absorption_at_1_per_μm_eV": 1.36, "onset_above_band_gap_eV": 0.07, "onset_of_direct_absorption_at_10_per_μm_eV": 1.58, "direct_absorption_at_589_nm_per_μm": 48, "efficiency_of_an_ideal_solar_cell_0.5_μm_thick_by_direct_absorption_percent": 29.1}, "ground_state": {"method": "r²SCAN", "program": "dft", "energy_above_hull_meV_per_atom": 194, "magnetic_order": "antiferromagnetic", "kind_of_order_is_decided_in_this_method": false}, "notes_on_the_results": {"notes": ["Every transition is moved up by 0.92 eV, which makes the least direct gap 1.35 eV, as in HSE06. The band gap in HSE06 is 1.29 eV, and without phonons nothing is absorbed between the two.", "The transition across r²SCAN's least direct gap is weak: its Kane energy 2|p|²/m is 0.10 eV, as a mean over polarisations (0.15 across c and 0.00 along c). No transition at that point up to 3.0 eV higher has a mean Kane energy of 1 eV.", "Some polarisation reaches 1 per μm at 1.35 eV, and at 1.58 eV all of them do, a spread of 0.23 eV. By axis, it is first reached at 1.35 eV across c and 1.58 eV along c.", "Up to 8 eV, the mean ε₂, smoothed by 0.1 eV, has peaks of 17 at 1.8 eV, 3.0 at 4.3 eV and 7.3 at 7.9 eV.", "Light of 589 nm lies above the direct gap, so the index there is the real part of a complex one, which we haven't tested and which can change fast with the wavelength. The mean index doesn't rise from 656 nm to 486, where it is 2.90 and 1.22, so it has no Abbe number.", "The mean indices, the absorption, its onsets and the efficiency are from n and k averaged over the three principal polarisations, whose permittivities are the eigenvalues of the complex tensor. The electronic permittivity is the mean of those eigenvalues in the static limit, and so needn't be the mean index squared. At 589 nm the three polarisations have indices of 0.40, 1.43 and 2.02, and coefficients 4πk/λ of 50, 92 and 0.88 per μm. The calculated state has less symmetry than the space group, so the principal polarisations aren't those that the space group singles out, and this spectrum is that of one domain. A figure across c is from ε averaged over that plane. The onsets that are given for single polarisations are for linear ones, which needn't be these. Where the polarisations differ much, a real film or powder can be far from their mean, depending on its grains' size and orientation. For the first polarisation, ε₁ is negative, and a flat face would reflect 79% of the light, so the coefficient says how fast light dies away inside the crystal, and not how much of a beam is absorbed. For the second polarisation, ε₁ is negative, and a flat face would reflect 76% of the light, so the coefficient says how fast light dies away inside the crystal, and not how much of a beam is absorbed. Strong transitions at lower photon energies push at least one polarisation's ε₁ near or below zero there. Local fields and those transitions' lifetimes would move and weaken that resonance, so the values at this wavelength are only rough.", "Sunlight (AM1.5G) offers 36.0 mA/cm² above the band gap of 1.29 eV, of which a film 500 nm thick on a mirror, with no reflection at its front, absorbs 31.8 by direct transitions. With only the radiative loss of a perfect absorber with that gap, a film's efficiency would be 29.1%. That is as uncertain as the absorption near the edge.", "At photon energies where a polarisation has a negative ε₁ and an ε₂ under 0.05, it reflects light and hardly absorbs it, so its k counts as zero in the absorption, the onsets and the efficiency.", "The shift exceeds the gap that it corrects, so the strength of the absorption near the edge is uncertain. Where that absorption is strong, the index is uncertain too, even at long wavelengths. In a magnet one shift for all transitions is crude, and those within an ion's own shell, which colour many such crystals, are missing. Its magnetic order, with its orbitals, has less symmetry than the given structure, and so adds to any difference between polarisations. Domains, or warmth, would average that part out. If p, d or f levels of At form a band edge, spin–orbit coupling mixes them, which can brighten a weak or forbidden transition, though not one that parity forbids, and can shrink the spread between polarisations.", "The order of its spins splits polarisations that the given structure makes alike, so the spread of the onsets is unsure, and the birefringence may owe something to that order.", "The remaining notes are on the crystal's structure and ground state.", "The magnetic order is undecided, since the states that were compared may fill their orbitals differently.", "In its magnetic order, a distortion strains the crystal by up to 0.3% and shifts atoms by up to 0.02 Å, which is averaged out in the structure that is given.", "Without a U, the gap in r²SCAN of a compound with moments on an open d shell can be several times too narrow."]}, "run_times": {"this_property": ["HSE06 single point with band energies (18 atoms, 32 k-points, bands at 4 k-points, spin-polarised): 69 s on 16 vCPUs (AMD EPYC).", "r²SCAN single point with independent-particle optics, 2 runs (18 atoms, 150 k-points, spin-polarised): 28 s (1 k-point for the optics, 42 empty bands) and 19 min (76 empty bands, k·p interpolation between the k-points) on 16 vCPUs.", "Together these used 5.4 vCPU-hours."]}}